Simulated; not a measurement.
{"formula": "ZnGa2S4", "space_group": "P-42m", "property": "point defect", "of": {"defect": "S vacancy"}, "method": {"name": "HSE06 supercell at one k-point, with the atoms held where r²SCAN left them after a search in PBEsol, and corrected for its size", "program": "VASP 6.6.1, with our DFT code for the band gap and the permittivities, and pydefect 0.10.1 for the correction", "known_error": "Seven anion vacancies' levels were 0.5 eV from measured ones on average."}, "notes": ["Charges from +2 to −2 were calculated, in a supercell of 56 atoms whose images lie 10.8 Å apart. There, at one mean-value k-point, away from Γ, VASP relaxed 14 defect structures with PBEsol, and then, with r²SCAN, the best at each charge that the defect held. A relaxation stops, often at its first step in the second functional, once it is predicted to gain under 4 meV more in the first or 8 meV in the second, and that gain is counted. One that runs out of steps may have up to 50 meV left. The size correction (after Kumagai and Oba) uses a static permittivity of 8.5 to 9.1 by axis.", "Only the nearest neighbours are listed, so longer bonds may be left out.", "The remaining notes are on the crystal's structure and ground state.", "A real form can lie above another if it is made at high pressure or temperature. DFT can also misrank two forms, as r²SCAN puts rutile above anatase, and hcp Co above bcc.", "The gap in r²SCAN is typically 20 to 30% too narrow, by our tests."], "caution": "Some of these results are doubtful; see the notes after them.", "structure": {"cell": {"a": 5.191, "c": 5.387}, "sites": [["Zn", "1a", 0, 0, 0], ["Ga", "2f", 0.5, 0, 0.5], ["S", "4n", 0.2621, 0.2621, 0.2453]], "relaxed_in": "r²SCAN", "starting_structure": "a calculated one from the Materials Project"}, "values": {"host_band_gap_eV": 3.17, "stable_charges": [2, 0, -2], "further_charges_may_be_stable": true, "transition_levels": [{"charges": "+2/0", "above_valence_band_eV": 1.3, "below_conduction_band_eV": 1.87}, {"charges": "0/-2", "above_valence_band_eV": 2.79, "below_conduction_band_eV": 0.39}]}, "ground_state": {"method": "r²SCAN", "program": "our DFT code", "energy_above_hull_meV_per_atom": 9, "magnetic_order": "none"}, "notes_on_the_results": {"notes": ["VASP then ran HSE06 on five of the defect's structures and on the perfect cell, with the atoms held. Those are the states that were stable in r²SCAN or might become so, and the hybrid hasn't tested any other charge. The valence-band top is the perfect cell's highest level, moved by r²SCAN's step from its k-point to the true top, and the gap of 3.2 eV is HSE06's by our DFT code.", "As the Fermi level rises through the gap, the defect's charge goes from +2 to 0, then −2. (+2/0) lies 1.30 eV above the valence-band top and 1.87 eV below the conduction-band bottom. It takes more than one electron at once (negative U), and there the charge +1 lies 0.40 eV higher. (0/−2) lies 2.79 eV above the valence-band top and 0.39 eV below the conduction-band bottom. It takes more than one electron at once, but there the charge −1 lies 0.01 eV higher, so near that a negative U isn't shown.", "Counting from the valence-band top, the study from r²SCAN's energies, in the same gap, has (+2/0) at 1.19 eV; (0/−1) at 2.69 eV; (−1/−2) at 2.72 eV.", "At a charge of +2, its 2 nearest Ga (at first 2.29 Å away) move about 0.6 Å outwards, and its nearest Zn (at first 2.33 Å away) moves about 0.55 Å outwards. At a charge of 0, its 2 nearest Ga (at first 2.29 Å away) move about 0.35 Å inwards, and its nearest Zn (at first 2.33 Å away) moves about 0.5 Å outwards. At a charge of −2, one Zn atom nearby moves 1.2 Å towards the site, and then has 1 S at 2.38 Å and 2 Ga at 2.45 Å.", "HSE06 often makes so wide a gap too narrow, by a few tenths of an eV or, in the widest, by over 2 eV, so levels may lie further from one edge or both than is given, and one just inside the true gap may be missed.", "The remaining notes are on the crystal's structure and ground state.", "The crystal lies 9 meV per atom above another structure of this formula, one from the Materials Project in space group I-4."]}, "run_times": {"this_property": ["Our DFT code, r²SCAN single point (7 atoms, 54 k-points): 8 s on 4 vCPUs (Intel Xeon).", "Our DFT code, HSE06 single point with band energies, 2 runs (7 atoms, 54 k-points): 19 s (bands at 1 k-point) and 43 s (bands at 4 k-points) on 16 vCPUs (Intel Xeon).", "Our DFT code, r²SCAN single point with band energies (7 atoms, 128 k-points, bands at 4 k-points): 9 s on 4 vCPUs (Intel Xeon).", "Our DFT code, r²SCAN DFPT Γ-point phonons, permittivity and Born charges with their ground state (7 atoms, 96 k-points, further k-points of its own for the field's response): 44 s on 4 vCPUs (AMD EPYC 9R45).", "pydefect, finite-size charge corrections, 18 runs: 2 to 3 s each on 4 vCPUs, summing to 40 s.", "Its runs, timed or not, include those on the perfect crystal, and the semilocal search for the defect's structures."]}}